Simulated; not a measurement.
{"formula": "Co3NiSb12", "space_group": "R-3", "property": "relaxed structure and formation energy", "method": {"name": "r²SCAN", "program": "dft", "known_error": "On magnetic metals in our tests, it missed measured formation enthalpies by 0.08 eV per atom and volumes by 2% on average. Its competing phases and elements may have used any of our builds. Put on one zero, their energies agreed within 0.13 meV per atom in nine of ten, but about one magnetic run in fifty ended in another state."}, "notes": ["A learned potential took the relaxation's first steps, and DFT finished it. No distortion of lower symmetry was looked for, except any that an order of spins or orbitals brings, so the crystal may be unstable against one.", "The values with spin–orbit coupling rest on a further run, with no atom moved and the spins started along c. All the others leave it out.", "The hull is built from a list of measured and predicted phases of these elements, in the same method. Most of those were relaxed by a learned potential and then loosely by DFT, which in a few left the potential's cell as it was.", "In our tests the cohesive energies of 22 transition metals missed by 0.4 eV per atom on average, and a compound carries its elements' errors in proportion.", "The states at the Fermi level are averaged over about 0.1 eV.", "A label such as Sb1 counts that element's sites, in the structure's order.", "Our list of phases has no other structure of this formula, so none was compared.", "The relaxed crystal is itself among the listed phases, one from the Materials Project.", "r²SCAN puts the magnetic metals Cr, Fe and Co too low in energy beside many of their compounds, so one that has been made can seem unstable, most of all where that element is among its competing phases. In our tests, the formation energies of CoSb, Co₂P, Zr₂Co, HfCo₂, FeGe, FeSi and Cr₃Si lay about 0.1 to 0.2 eV per atom above measured ones, but those of Pt's alloys with Cr or Fe (CrPt₃, FePt, FePt₃ and Fe₃Pt) lay about as far below."], "caution": "Some of these results are doubtful; see the notes after them.", "structure": {"cell": {"a": 12.864, "c": 7.864}, "sites": [["Co", "9d", 0.5, 0, 0.5], ["Ni", "3b", 0, 0, 0.5], ["Sb", "18f", 0.0057, 0.1723, 0.328], ["Sb", "18f", 0.0583, 0.6086, 0.783]], "relaxed_in": "r²SCAN", "before_relaxation": {"source": "a calculated one from the Materials Project", "space_group": "R-3", "cell": {"a": 12.997, "c": 7.928}, "sites": [["Co", "9d", 0.5, 0, 0.5], ["Ni", "3b", 0, 0, 0.5], ["Sb", "18f", 0.0048, 0.1718, 0.3275], ["Sb", "18f", 0.0578, 0.6089, 0.7821]]}}, "values": {"formation_energy_eV_per_atom": -0.132, "energy_above_hull_meV_per_atom": 11, "cohesive_energy_eV_per_atom": 3.22, "band_gap_eV": 0.0, "states_at_fermi_level_per_eV_per_atom": 0.29, "unenhanced_sommerfeld_coefficient_mJ_per_K2_per_mol_of_atoms": 0.68, "density_g_per_cm3": 7.5, "volume_Å3_per_atom": 23.48, "magnetic_order": "ferromagnetic", "kind_of_order_is_decided_in_this_method": false, "net_moment_μB_per_formula_unit": 0.73, "formation_energy_with_spin_orbit_eV_per_atom": -0.128, "band_gap_with_spin_orbit_eV": 0.0, "states_at_fermi_level_with_spin_orbit_per_eV_per_atom": 0.3, "dimensions_of_bonding": 3, "is_polar": false, "nearest_neighbours_Å": {"Co–Sb": 2.52, "Ni–Sb": 2.57}, "neighbours": {"Co": "6 Sb (2 at 2.52, 2 at 2.53 and 2 at 2.54 Å) [octahedron, angles 85 to 95°]", "Ni": "6 Sb at 2.57 Å [octahedron, angles 85 to 95°]", "Sb1": "1 Co at 2.52 Å, 1 Ni at 2.57 Å (Co–Sb–Ni 126°) and 2 Sb at 2.88 and 3.01 Å", "Sb2": "2 Co at 2.53 and 2.54 Å (127° apart) and 2 Sb at 2.88 and 3.01 Å"}, "lowest_mixture_of_other_formulas": [{"formula": "CoSb3", "space_group": "Im-3", "share_of_atoms": 0.75, "formation_energy_eV_per_atom": -0.142, "structure_is_from": "the Materials Project"}, {"formula": "NiSb2", "space_group": "Pnnm", "share_of_atoms": 0.188, "formation_energy_eV_per_atom": -0.193, "structure_is_from": "the Materials Project"}, {"formula": "Sb", "share_of_atoms": 0.062}], "energy_above_that_mixture_meV_per_atom": 11}, "notes_on_the_results": {"notes": ["The formation energy is relative to ferromagnetic fcc Co (lower in r²SCAN than its usual form), ferromagnetic fcc Ni and rhombohedral Sb.", "The magnetic order is undecided, since the lowest states are too close to rank with confidence. DFT often gives a metal weak moments that the real one lacks, so this one's may not be real."]}, "run_times": {"relaxation_and_ground_state": ["The learned potential PET-OMat, first guess at the structure, which DFT may not use (16 atoms): 12 s on 4 vCPUs (Intel Xeon).", "r²SCAN single point, 2 runs (16 atoms): 13 s (112 k-points, light settings) and 19 s (3×3×3 k-mesh, spin-polarised) on 4 vCPUs (AMD EPYC).", "r²SCAN single point, 10 runs: from 13 s (16 atoms, 112 k-points, spin-polarised, light settings) to 3.3 min (32 atoms, 64 k-points, spin-polarised, light settings) on 16 vCPUs, summing to 12 min.", "r²SCAN relaxation (16 atoms, 5×5×5 k-mesh, spin-polarised, 5 steps): 35 s on 16 vCPUs (AMD EPYC).", "r²SCAN single point with band energies, 3 runs (16 atoms, 256 k-points, spin-polarised): from 39 s (bands at 3 k-points) to 55 s (bands at 107 k-points) on 16 vCPUs (AMD EPYC), summing to 2.2 min.", "r²SCAN single point with density of states (16 atoms, 4×4×4 k-mesh, 8×8×8 k-mesh for the density of states, spin-polarised): 28 s on 16 vCPUs (AMD EPYC).", "r²SCAN+SOC single point with density of states (16 atoms, 4×4×4 k-mesh, 8×8×8 k-mesh for the density of states): 91 s on 16 vCPUs (AMD EPYC).", "Together these used 4.5 vCPU-hours."]}}